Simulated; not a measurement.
{"formula": "SrHf4(AsO4)6", "space_group": "R-3", "property": "spin–orbit splittings at the band edges", "method": {"name": "r²SCAN with spin–orbit coupling", "program": "dft", "known_error": "In our tests on 11 semiconductors with no atom heavier than tellurium, r²SCAN's split-off energies were typically 5% under the measured ones (in Carrier and Wei, arXiv:cond-mat/0403409), while its gaps are usually too narrow, and its spin splittings have had only one test against measurement (Sakano et al., arXiv:1205.3005)."}, "notes": ["The bands, and so the gap, were made self-consistent with spin–orbit coupling, with no atom moved.", "The crystal has an inversion, which with time reversal keeps every level twofold, so no band's spins are split.", "The remaining notes are on the crystal's structure and ground state.", "The gap in r²SCAN is typically 20 to 30% too narrow, by our tests."], "structure": {"cell": {"a": 8.931, "c": 23.975}, "sites": [["Sr", "3a", 0, 0, 0], ["Hf", "6c", 0, 0, 0.1466], ["Hf", "6c", 0, 0, 0.3553], ["As", "18f", 0.0058, 0.2863, 0.748], ["O", "18f", 0.0044, 0.8119, 0.1914], ["O", "18f", 0.0148, 0.182, 0.0866], ["O", "18f", 0.0746, 0.2184, 0.4012], ["O", "18f", 0.0819, 0.2162, 0.6963]], "relaxed_in": "r²SCAN", "starting_structure": "a guess, made by putting other elements into another crystal's structure, and relaxing or resizing it with learned potentials"}, "values": {"r²SCAN_gap_without_the_coupling_eV": 5.27, "r²SCAN_gap_with_the_coupling_eV": 5.27, "valence_top_at": "Γ", "conduction_bottom_at": "Γ", "valence_spin_splitting_meV": 0, "valence_spin_splitting_coefficient_α_eV_Å": 0, "conduction_spin_splitting_meV": 0, "conduction_spin_splitting_coefficient_α_eV_Å": 0}, "ground_state": {"method": "r²SCAN", "program": "dft", "energy_above_hull_meV_per_atom": 0, "magnetic_order": "none"}, "notes_on_the_results": {"notes": ["Without the coupling, neither edge is a threefold level that lies clear of the other bands, so no split-off energy is given."]}, "run_times": {"this_property": ["r²SCAN+SOC single point with band energies (35 atoms, 16 k-points, with a search for the band edges over many further k-points): 28 s on 16 vCPUs (AMD EPYC)."]}}